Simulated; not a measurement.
{"material": "amorphous SiO₂/largely crystalline HfO₂ with an oxide layer of 75% Ba and 25% Mg", "family": "dipole layers between amorphous silica and largely crystalline hafnia", "design": {"dopant": "Ba", "codopant": "Mg", "share": 25}, "added_cations_1e14_per_cm2": {"Ba": 5.44, "Mg": 1.81}, "method": "Learned potentials made this structure. NEP89 quenched the two films, and PET-MAD relaxed them, and then, with every mass set to 25 u, melted the middle of the stack at 5000 K, held it at 3200 K for 4.5 ps, cooled it to 1400 K in 9 ps and then to 100 K, and relaxed it. r²SCAN at 500 eV (PAW, Γ point, dipole correction) then relaxed it for up to 12 steps, towards 0.12 eV/Å. Atoms tagged 0 stayed where the potentials put them, and those tagged 2 moved as one body. The undoped stacks' and crystalline oxides' values were calculated beforehand in the DFT code, with the same PAW files. A threshold shift is the vacuum step of a blank, which is the same stack with a layer of HfO₂, less this stack's.", "check_against_measurements": "This method missed its check: for six elements, differences between mean shifts were 0.32 V off, where 0.25 was allowed and predicting no change gives 0.44. That supports a large change's direction, and not its size. The other quantities are unchecked. No measured shift was compared for Ba.", "limits": "There is no silicon channel, gate metal or fixed charge, and the layer was put at the interface by hand. The potentials have no explicit long-range electrostatics. PET-MAD's energies favour large dipoles more than r²SCAN's do, so it probably exaggerates differences between layers. The slab's free faces can set its gap. The melt's height is fixed by an assumed volume for each oxide, which the added thickness mostly repeats.", "note": "This is one small glass. Its step scatters from glass to glass by 0.6 to 1.2 V, depending on the layer, so only the mean of many is a prediction. A state's shares are as the DFT code divides it among the atoms, and another division would give other shares.", "zero_of_the_shifts": "The blank only adds HfO₂ to HfO₂, which should shift nothing, yet its vacuum step lies 0.26 ± 0.05 V from that of the stack with no layer, for an unknown cause. So the zero of these shifts is unsure by about that much, and those from the blank were mostly more negative than the measured ones.", "threshold_shift_of_all_cells_V": {"mean": -1.314, "standard_error": 0.082, "cells": 126, "mean_from_the_stack_with_no_layer": -1.048}, "r2SCAN": {"vacuum_step_hafnia_less_silica_eV": 0.895, "slab_gap_eV": 2.786, "highest_filled_state_shares": {"Si": 0.0, "O": 0.84, "Hf": 0.01, "Mg": 0.02, "Ba": 0.14}, "lowest_empty_state_shares": {"Si": 0.23, "O": 0.69, "Hf": 0.0, "Mg": 0.0, "Ba": 0.07}, "threshold_shift_V": -2.268, "largest_force_left_eV_per_angstrom": 0.171, "dopants": {"Ba": {"effective_coordination_number": 4.47, "oxygen_bond_angstrom": 2.64, "share_of_its_oxygens_on_Si": 0.59, "share_of_its_oxygens_on_Hf": 0.45}, "Mg": {"effective_coordination_number": 4.68, "oxygen_bond_angstrom": 2.059, "share_of_its_oxygens_on_Si": 0.0, "share_of_its_oxygens_on_Hf": 0.89}}, "Si_O_Si_bridges": 43, "oxygens_on_one_Si": 10, "O_O_bonds": 0}, "structure_from_the_learned_potentials": {"cell_angstrom": [10.5, 10.5, 29.0], "elements": "Si Si Si O Si O Si O O O O Si Si Si Si O O Si O Si Si O O Si O Si O O Si O O Si O Si O Si Si O Si Si Si O O O O O O O O Si O O O O Si O O O O O O O O O O O O O O O O O O Hf Hf O O O O O O O O O Hf O O O O O O O O Hf O O O Hf O Hf O O Hf O Hf Hf Hf O O O Hf O O Hf Hf O O Hf O O Hf Hf O O O Hf Hf O O Hf Hf O Hf O O O O Hf Hf O O Hf O O Mg O Ba O O O O Ba O O Mg O Ba Ba Ba Ba", "tags": "1011110001110111010111011010011010000100011100000101010010010000010101112111121121112221222121112212112211222222221122221121211112112121121212211111111111111111", "positions_angstrom": [[2.918, 7.486, 11.176], [4.583, 10.281, 6.048], [5.593, 6.16, 10.978], [4.361, 5.238, 16.622], [8.574, 6.3, 11.963], [8.472, 3.729, 9.983], [7.96, 3.932, 8.434], [3.571, 0.845, 5.291], [2.392, 4.998, 7.553], [0.625, 0.062, 11.194], [5.924, 6.97, 9.587], [6.536, 1.844, 12.66], [2.43, 1.911, 5.808], [2.254, 0.109, 11.105], [4.6, 3.155, 10.412], [2.949, 0.686, 9.744], [4.439, 0.126, 7.651], [1.892, 2.847, 12.027], [9.932, 1.533, 7.307], [9.162, 3.358, 11.438], [9.829, 9.933, 10.437], [6.896, 6.268, 11.928], [4.771, 2.489, 8.829], [3.469, 6.596, 16.726], [5.569, 2.187, 11.287], [3.667, 1.329, 8.453], [3.028, 6.809, 9.673], [2.744, 3.464, 5.379], [8.448, 7.494, 6.605], [9.09, 7.156, 13.175], [3.033, 9.177, 11.258], [3.612, 7.319, 6.336], [2.056, 3.632, 13.399], [7.721, 10.218, 5.867], [0.664, 5.128, 5.687], [2.115, 6.365, 8.384], [6.062, 6.389, 8.074], [8.143, 2.298, 12.189], [2.249, 4.91, 5.928], [8.604, 1.15, 8.161], [9.87, 1.815, 5.703], [3.022, 3.282, 10.852], [0.133, 8.722, 9.721], [8.977, 6.681, 10.398], [9.361, 3.34, 5.366], [0.924, 1.578, 5.238], [7.606, 2.42, 7.976], [9.434, 7.773, 7.883], [8.337, 8.736, 5.565], [10.004, 7.29, 9.31], [4.711, 6.505, 7.214], [2.426, 1.257, 12.258], [7.852, 10.403, 7.48], [8.623, 9.414, 11.305], [9.651, 4.77, 6.109], [9.295, 4.494, 7.682], [0.639, 6.208, 8.992], [6.132, 10.405, 5.522], [3.072, 6.178, 5.279], [9.113, 4.761, 12.27], [4.128, 8.732, 5.749], [7.008, 7.414, 7.299], [8.808, 6.131, 5.775], [6.715, 4.896, 8.064], [2.352, 7.602, 7.345], [2.073, 1.697, 20.004], [8.712, 0.802, 5.124], [1.708, 7.029, 12.034], [2.51, 1.845, 7.435], [9.103, 0.677, 9.599], [6.048, 2.67, 13.932], [0.281, 2.915, 11.462], [8.693, 1.674, 23.803], [3.196, 6.902, 19.714], [8.449, 10.421, 19.784], [4.556, 3.146, 18.1], [4.305, 7.396, 17.935], [8.663, 3.425, 21.848], [10.054, 5.329, 16.362], [9.769, 3.293, 18.194], [1.009, 8.66, 23.876], [4.56, 10.487, 18.269], [7.085, 0.093, 18.171], [1.996, 5.19, 19.829], [4.818, 5.162, 22.333], [8.697, 8.666, 23.812], [8.66, 10.413, 21.856], [2.021, 8.506, 19.708], [5.938, 3.416, 22.036], [3.448, 1.667, 23.815], [8.666, 6.924, 21.847], [4.55, 1.702, 20.266], [0.693, 6.919, 22.047], [3.188, 3.461, 19.633], [7.083, 6.95, 18.17], [9.829, 5.114, 20.119], [3.449, 8.657, 23.803], [7.407, 6.915, 23.429], [1.765, 3.333, 18.023], [10.073, 5.17, 22.334], [7.259, 8.721, 19.875], [7.312, 5.103, 19.734], [7.402, 3.42, 23.429], [3.414, 6.896, 21.855], [8.4, 6.966, 19.807], [3.098, 10.316, 19.678], [10.073, 8.665, 22.346], [3.408, 10.419, 21.858], [3.409, 3.407, 21.849], [3.447, 5.153, 23.809], [10.074, 1.668, 22.341], [1.006, 1.668, 23.871], [1.004, 5.168, 23.867], [7.405, 10.417, 23.437], [5.876, 8.808, 18.319], [3.315, 7.294, 15.3], [0.686, 3.418, 22.05], [2.158, 10.414, 23.446], [6.258, 8.663, 23.86], [0.687, 10.415, 22.063], [8.428, 3.414, 19.722], [6.018, 4.983, 18.008], [6.252, 5.166, 23.858], [8.697, 0.79, 15.313], [8.694, 5.174, 23.8], [0.507, 5.042, 18.308], [5.824, 1.629, 18.74], [6.448, 8.829, 16.406], [1.731, 0.012, 18.146], [2.157, 6.91, 23.44], [8.585, 6.692, 16.632], [4.539, 8.62, 20.186], [4.817, 1.667, 22.339], [9.747, 8.713, 20.26], [6.255, 1.673, 23.862], [9.855, 1.627, 20.225], [7.305, 1.7, 20.131], [4.825, 8.661, 22.336], [0.616, 1.62, 18.612], [5.932, 10.417, 22.052], [9.676, 10.47, 18.173], [2.157, 3.414, 23.438], [5.939, 6.912, 22.038], [4.57, 5.185, 19.924], [8.262, 10.004, 16.626], [6.424, 0.233, 12.714], [6.333, 9.885, 10.384], [7.054, 3.198, 18.032], [7.093, 5.311, 16.29], [9.16, 8.355, 15.84], [9.788, 6.99, 18.307], [9.595, 9.772, 13.718], [2.061, 6.361, 17.549], [4.452, 7.049, 11.745], [0.421, 8.883, 18.612], [5.197, 4.665, 10.528], [3.884, 3.051, 15.371], [5.513, 8.304, 14.28], [8.398, 3.144, 15.52], [0.985, 6.065, 14.16]]}, "structure_after_r2SCAN": {"cell_angstrom": [10.5, 10.5, 29.0], "elements": "Si Si Si O Si O Si O O O O Si Si Si Si O O Si O Si Si O O Si O Si O O Si O O Si O Si O Si Si O Si Si Si O O O O O O O O Si O O O O Si O O O O O O O O O O O O O O O O O O Hf Hf O O O O O O O O O Hf O O O O O O O O Hf O O O Hf O Hf O O Hf O Hf Hf Hf O O O Hf O O Hf Hf O O Hf O O Hf Hf O O O Hf Hf O O Hf Hf O Hf O O O O Hf Hf O O Hf O O Mg O Ba O O O O Ba O O Mg O Ba Ba Ba Ba", "tags": "1011110001110111010111011010011010000100011100000101010010010000010101112111121121112221222121112212112211222222221122221121211112112121121212211111111111111111", "positions_angstrom": [[2.912, 7.52, 11.162], [4.583, 10.281, 6.048], [5.549, 6.147, 10.948], [4.855, 5.001, 16.367], [8.542, 6.246, 11.982], [8.492, 3.744, 9.961], [7.96, 3.932, 8.434], [3.571, 0.845, 5.291], [2.392, 4.998, 7.553], [0.67, 0.109, 11.082], [5.912, 6.978, 9.573], [6.601, 1.794, 12.605], [2.43, 1.911, 5.808], [2.288, 0.123, 11.08], [4.598, 3.147, 10.403], [2.968, 0.69, 9.725], [4.439, 0.126, 7.651], [1.9, 2.835, 12.008], [9.932, 1.533, 7.307], [9.188, 3.341, 11.408], [9.844, 9.947, 10.429], [6.868, 6.187, 11.869], [4.771, 2.489, 8.829], [3.974, 6.365, 16.339], [5.594, 2.23, 11.278], [3.667, 1.329, 8.453], [3.022, 6.815, 9.664], [2.744, 3.464, 5.379], [8.448, 7.494, 6.605], [8.883, 7.13, 13.236], [3.068, 9.198, 11.22], [3.612, 7.319, 6.336], [2.089, 3.621, 13.362], [7.721, 10.218, 5.867], [0.664, 5.128, 5.687], [2.115, 6.365, 8.384], [6.062, 6.389, 8.074], [8.18, 2.251, 12.093], [2.249, 4.91, 5.928], [8.604, 1.15, 8.161], [9.87, 1.815, 5.703], [3.018, 3.255, 10.821], [0.133, 8.732, 9.696], [8.992, 6.688, 10.433], [9.361, 3.34, 5.366], [0.924, 1.578, 5.238], [7.606, 2.42, 7.976], [9.434, 7.773, 7.883], [8.337, 8.736, 5.565], [10.004, 7.294, 9.328], [4.711, 6.505, 7.214], [2.443, 1.244, 12.251], [7.852, 10.403, 7.48], [8.692, 9.406, 11.343], [9.651, 4.77, 6.109], [9.295, 4.494, 7.682], [0.632, 6.211, 8.976], [6.132, 10.405, 5.522], [3.072, 6.178, 5.279], [9.118, 4.734, 12.25], [4.128, 8.732, 5.749], [7.008, 7.414, 7.299], [8.808, 6.131, 5.775], [6.715, 4.896, 8.064], [2.352, 7.602, 7.345], [2.613, 1.446, 19.618], [8.712, 0.802, 5.124], [1.636, 7.15, 11.972], [2.51, 1.845, 7.435], [9.078, 0.664, 9.594], [6.226, 2.56, 13.934], [0.301, 2.907, 11.424], [9.236, 1.395, 23.436], [3.755, 6.67, 19.419], [9.009, 10.122, 19.437], [5.076, 2.863, 17.78], [4.692, 7.215, 17.572], [9.206, 3.146, 21.481], [10.374, 5.097, 16.005], [10.302, 3.008, 17.796], [1.551, 8.381, 23.509], [5.107, 10.174, 17.859], [7.616, -0.244, 17.797], [2.536, 5.007, 19.274], [5.36, 4.883, 21.966], [9.239, 8.387, 23.445], [9.203, 10.134, 21.489], [2.556, 8.238, 19.294], [6.48, 3.136, 21.669], [3.99, 1.388, 23.448], [9.209, 6.645, 21.48], [5.085, 1.369, 19.881], [1.236, 6.64, 21.68], [3.701, 3.23, 19.262], [7.435, 6.603, 17.955], [10.364, 4.824, 19.74], [3.992, 8.378, 23.436], [7.95, 6.636, 23.062], [2.298, 3.06, 17.596], [10.616, 4.891, 21.967], [7.795, 8.436, 19.544], [7.834, 4.747, 19.413], [7.944, 3.141, 23.062], [3.957, 6.617, 21.488], [8.871, 6.611, 19.483], [3.644, 10.063, 19.28], [10.616, 8.386, 21.979], [3.95, 10.14, 21.491], [3.951, 3.128, 21.482], [3.99, 4.874, 23.442], [10.616, 1.389, 21.974], [1.549, 1.389, 23.504], [1.546, 4.889, 23.5], [7.947, 10.138, 23.07], [6.442, 8.494, 18.026], [3.976, 7.101, 14.92], [1.228, 3.139, 21.683], [2.701, 10.134, 23.079], [6.8, 8.384, 23.493], [1.229, 10.136, 21.696], [8.973, 3.096, 19.362], [6.53, 4.659, 17.669], [6.795, 4.887, 23.491], [9.224, 0.494, 14.922], [9.236, 4.895, 23.433], [0.938, 4.799, 17.849], [6.371, 1.321, 18.372], [7.408, 8.286, 16.128], [2.288, -0.236, 17.744], [2.699, 6.631, 23.073], [8.933, 6.603, 16.289], [5.111, 8.357, 19.813], [5.359, 1.388, 21.972], [10.292, 8.448, 19.873], [6.797, 1.394, 23.495], [10.397, 1.365, 19.856], [7.837, 1.388, 19.76], [5.368, 8.382, 21.969], [1.159, 1.36, 18.243], [6.475, 10.138, 21.685], [10.234, 10.252, 17.822], [2.7, 3.135, 23.07], [6.482, 6.633, 21.671], [5.085, 4.912, 19.606], [8.937, 9.754, 16.329], [6.402, 0.193, 12.584], [6.392, 9.852, 10.343], [7.589, 2.875, 17.659], [7.567, 5.077, 15.987], [10.108, 8.114, 15.707], [10.181, 6.678, 17.96], [10.281, 9.416, 13.562], [2.431, 6.021, 16.804], [4.43, 7.043, 11.721], [0.93, 8.597, 18.164], [5.138, 4.679, 10.454], [4.005, 2.86, 15.301], [6.142, 8.211, 14.018], [8.843, 2.931, 15.222], [1.42, 6.078, 14.255]]}, "run_times": ["melt and quench of 2 cells with the learned potential PET-MAD, 64 runs (160 atoms): 1,938 to 5,224 s each on 4 vCPUs (AMD EPYC, Intel Xeon).", "r²SCAN relaxation, 127 runs (160 atoms): 118 to 1,087 s each on 16 vCPUs (AMD EPYC, Intel Xeon).", "HSE06 single point, 4 runs (160 atoms): 480 to 941 s each on 16 vCPUs (AMD EPYC, Intel Xeon)."]}